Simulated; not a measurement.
{"formula": "Sc3VNi12", "space_group": "P4/mmm", "property": "magnetic moments under pressure", "method": {"name": "r²SCAN, from cells of slightly less and more volume with the shape and atoms relaxed, at 0 K", "program": "dft", "known_error": "In our tests of r²SCAN on three strongly magnetic metals, the net moment's fall with pressure was within 12% of the measured one in two of them, but three times too small in YFe₂, and in 29 crystals whose d ln m/d ln V was 1 or more, another meta-GGA found no magnetic order in half, and typically differed by a factor of two in the rest."}, "caution": "The crystal's structure or ground state is in some doubt; see the notes after the results.", "values": {"log_moment_slope_with_log_volume": 1.81, "hydrostatic_bulk_modulus_GPa": 177}, "structure": {"cell": {"a": 3.631, "c": 14.523}, "sites": [["Sc", "1a", 0, 0, 0], ["Sc", "2g", 0, 0, 0.2535], ["V", "1b", 0, 0, 0.5], ["Ni", "1c", 0.5, 0.5, 0], ["Ni", "1d", 0.5, 0.5, 0.5], ["Ni", "2h", 0.5, 0.5, 0.2576], ["Ni", "4i", 0, 0.5, 0.1275], ["Ni", "4i", 0, 0.5, 0.3868]], "relaxed_in": "r²SCAN", "starting_structure": "a calculated one from the Alexandria database"}, "ground_state": {"method": "r²SCAN", "program": "dft", "energy_above_hull_meV_per_atom": 20, "magnetic_order": "ferromagnetic", "kind_of_order_is_decided_in_this_method": false}, "notes_on_the_results": {"notes": ["With 2% less and more volume (steps of 0.02 in ln V), and the shape and atoms relaxed, in the same magnetic order, the pressure changes by +3.69 and −3.38 GPa, which is a bulk modulus of 177 GPa. Each 1% of volume changes a by 0.34% and c by 0.33%.", "The integral of the spin density's size, which is 0.15 μB per atom, changes by −3.56% when squeezed and by +3.66% when stretched, so d ln m/d ln V is 1.81. The net moment changes by −0.011 and +0.010 μB per formula unit.", "The remaining notes are on the crystal's structure and ground state.", "The magnetic order is undecided, since the lowest states are too close to rank with confidence. DFT often gives a metal weak moments that the real one lacks, so this one's may not be real."]}, "run_times": {"this_property": ["r²SCAN relaxation in a fixed cell, 5 runs (16 atoms, 484 k-points, spin-polarised): from 34 s (1 step) to 73 s (3 steps) on 16 vCPUs (Intel Xeon), summing to 5.0 min."]}}